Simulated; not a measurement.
{"formula": "LiGa4VO8", "space_group": "C2/m", "property": "refractive index and optical absorption", "method": {"name": "r²SCAN+U by independent particles, moved to HSE06's gap, without excitons, local fields, phonons or spin–orbit coupling", "program": "dft", "known_error": "We have no test on magnets, and in our tests on 54 other crystals with direct gaps over 1.2 eV, it missed the refractive index measured below the gap by 3% on average."}, "notes": ["In a magnet one shift for all transitions is crude, and those within an ion's own shell, which colour many such crystals, are missing.", "The onsets share the error of HSE06's gap. In our tests on seven magnetic oxides of Ti or V, HSE06's gap was 0.9 to 2.2 eV wider than the measured one.", "The remaining notes are on the crystal's structure and ground state.", "In our tests on oxides, the gap in r²SCAN with a U missed measured ones by 0.5 eV on average, and was about as often too wide as too narrow.", "r²SCAN+U can choose the wrong magnetic order, or give one to a crystal that really has none."], "caution": "Some of these results are doubtful; see the notes after them.", "structure": {"cell": {"a": 9.982, "b": 5.86, "c": 5.745, "beta": 123.98}, "sites": [["Li", "2a", 0, 0, 0], ["Ga", "4e", 0.25, 0.25, 0], ["Ga", "4i", 0.3824, 0, 0.6212], ["V", "2c", 0, 0, 0.5], ["O", "4i", 0.2489, 0, 0.2297], ["O", "4i", 0.2496, 0, 0.7599], ["O", "8j", 0.0118, 0.2404, 0.7537]], "relaxed_in": "r²SCAN+U (U = 1 eV on V)", "starting_structure": "a calculated one, made by putting other elements into a structure from the Materials Project or the Crystallography Open Database and relaxing it with the learned potential PET-OMat"}, "values": {"refractive_index_at_long_wavelengths": 1.92, "electronic_permittivity": 3.67, "refractive_index_at_589_nm": 1.95, "refractive_index_at_589_nm_by_polarisation": {"at 5° from a": 1.9, "nearly perpendicular to the ab plane": 1.95, "along b": 1.99}, "birefringence_at_long_wavelengths": 0.078, "birefringence_at_589_nm": 0.087, "abbe_number": 37, "onset_of_direct_absorption_at_1_per_μm_eV": 3.4, "onset_above_band_gap_eV": 0.54, "onset_of_direct_absorption_at_10_per_μm_eV": 5.15, "direct_absorption_at_589_nm_per_μm": 0, "efficiency_of_an_ideal_solar_cell_0.5_μm_thick_by_direct_absorption_percent": 1.0}, "ground_state": {"method": "r²SCAN+U", "program": "dft", "energy_above_hull_meV_per_atom": 16, "magnetic_order": "antiferromagnetic"}, "notes_on_the_results": {"notes": ["Every transition is moved up by 1.24 eV, which makes the least direct gap 2.87 eV, as in HSE06. That is also its band gap, to within 0.02 eV.", "The transition across r²SCAN+U's least direct gap is forbidden or nearly so: its Kane energy 2|p|²/m is under 0.01 eV. The first transition at that point whose mean Kane energy is 1 eV or more lies 1.87 eV higher.", "Direct absorption that is under 1 per μm, but can still matter in a thick piece, begins at the least direct gap of 2.87 eV.", "Some polarisation reaches 1 per μm at 3.33 eV, but from 3.62 to 4.54 eV none does, and only at 4.93 eV do they all. The first polarisation lies along b and the last along b, 0° apart. In between, the strongest absorption falls back to 0.30 per μm, at 3.66 eV.", "Up to 10 eV, the mean ε₂, smoothed by 0.1 eV, has peaks of 1.5 at 5.4 eV and 4.3 at 9.1 eV.", "Sunlight (AM1.5G) offers 2.7 mA/cm² above the band gap of 2.86 eV, of which a film 500 nm thick on a mirror, with no reflection at its front, absorbs 0.4. With only the radiative loss of a perfect absorber with that gap, a film's efficiency would be 1.0%.", "A weaker band lies below the main absorption, and the onset at 1 per μm may be either's."]}, "run_times": {"this_property": ["HSE06 single point with band energies (28 atoms, 30 k-points, bands at 6 k-points, spin-polarised): 2.2 min on 16 vCPUs (Intel Xeon).", "r²SCAN+U single point with independent-particle optics (28 atoms, 150 k-points, 75-point k-mesh for the optics, 194 bands, k·p interpolation between the k-points, spin-polarised): 89 s on 16 vCPUs (Intel Xeon).", "r²SCAN+U single point with independent-particle optics (28 atoms, 150 k-points, 1 k-point for the optics, 47 empty bands, spin-polarised): 81 s on 16 vCPUs (Intel Xeon).", "Together these used 81 vCPU-minutes."]}}